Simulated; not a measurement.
{"formula": "SnSiS3", "space_group": "P2_1/c", "property": "refractive index and optical absorption", "method": {"name": "r²SCAN+rVV10 by independent particles, moved to HSE06's gap, without excitons, local fields, phonons or spin–orbit coupling", "program": "dft", "known_error": "In our tests on 54 crystals with direct gaps over 1.2 eV, it missed the refractive index measured below the gap by 3% on average, while Abbe numbers were about a quarter too high, and absorption near the edge was often only half the measured."}, "notes": ["Local fields would lower the index and the absorption most for light polarised perpendicular to its layers. In our tests on four layered semiconductors, that index less the one within the layers was 0.2 to 0.6 too high, so a large birefringence may be half the real one, and a small one many times too small or of the wrong sign.", "The onsets share the error of HSE06's gap. In our tests on 150 semiconductors to which it gave 1 to 4 eV, HSE06 missed the measured gap by 0.3 eV on average, and was up to about 1 eV too narrow in ionic ones.", "Coordinates of k are in the reciprocal axes of the conventional cell.", "The remaining notes are on the crystal's structure and ground state.", "The gap in r²SCAN+rVV10 is typically 20 to 30% too narrow, by our tests."], "values": {"refractive_index_at_long_wavelengths": 2.58, "electronic_permittivity": 6.65, "refractive_index_at_589_nm": 2.79, "refractive_index_at_589_nm_by_polarisation": {"at 41° from a": 2.64, "at 25° from c": 2.79, "along b": 2.92}, "birefringence_at_long_wavelengths": 0.167, "birefringence_at_589_nm": 0.289, "abbe_number": null, "onset_of_direct_absorption_at_1_per_μm_eV": 2.6, "onset_above_band_gap_eV": 0.11, "onset_of_direct_absorption_at_10_per_μm_eV": 3.27, "direct_absorption_at_589_nm_per_μm": 0, "efficiency_of_an_ideal_solar_cell_0.5_μm_thick_by_direct_absorption_percent": 10.5}, "structure": {"cell": {"a": 7.249, "b": 10.421, "c": 6.641, "beta": 105.9}, "sites": [["Sn", "4e", 0.134, 0.0671, 0.2861], ["Si", "4e", 0.3073, 0.7156, 0.4839], ["S", "4e", 0.0551, 0.6739, 0.9043], ["S", "4e", 0.2233, 0.5215, 0.4229], ["S", "4e", 0.4967, 0.7295, 0.7979]], "relaxed_in": "r²SCAN+rVV10", "starting_structure": "a calculated one from the Alexandria database"}, "ground_state": {"method": "r²SCAN+rVV10", "program": "dft", "energy_above_hull_meV_per_atom": 0, "magnetic_order": "none"}, "notes_on_the_results": {"notes": ["Every transition is moved up by 0.46 eV, which makes the least direct gap 2.49 eV, as in HSE06. That is also its band gap.", "The transition across r²SCAN+rVV10's least direct gap, at the zone-boundary point k = (0.5, 0, 0), is forbidden or nearly so: its Kane energy 2|p|²/m is under 0.01 eV. The first transition at that point whose mean Kane energy is 1 eV or more lies 0.11 eV higher.", "Some polarisation reaches 1 per μm at 2.55 eV, and at 3.30 eV all of them do, a spread of 0.75 eV. The first polarisation lies along b and the last at 35° from a, 90° apart.", "Up to 9 eV, the mean ε₂, smoothed, has a peak of 10 at 4.4 eV.", "The mean index rises by 0.2376 from 656 to 486 nm, for an Abbe number of 7.5, which doesn't count, since the crystal absorbs at or near those wavelengths.", "Sunlight (AM1.5G) offers 6.4 mA/cm² above the band gap of 2.49 eV, of which a film 500 nm thick on a mirror, with no reflection at its front, absorbs 5.3. With only the radiative loss of a perfect absorber with that gap, a film's efficiency would be 10.5%."]}, "run_times": {"this_property": ["HSE06 single point with band energies (20 atoms, 24 k-points, bands at 4 k-points): 27 s on 32 vCPUs (AMD EPYC).", "r²SCAN+rVV10 single point with independent-particle optics, 2 runs (20 atoms, 40 k-points): 21 s (1 k-point for the optics, 35 empty bands) and 6.3 min (89 empty bands) on 16 vCPUs (AMD EPYC).", "Together these used 2.0 vCPU-hours."]}}